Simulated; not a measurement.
{"formula": "MgRhPd2B", "space_group": "P4/mmm", "property": "plasma frequency and Fermi velocity", "method": {"name": "r²SCAN", "program": "The DFT code and BoltzTraP2 26.3.1", "known_error": "In our tests on 28 metals, its plasma frequencies missed the measured ones by 13% in the median and were mostly too high, most of all in the magnets Fe and FeSn, at 1.7 and 2.6 times the measured."}, "notes": ["BoltzTraP2 interpolated the bands from 4488 irreducible k-points. The sums over the Fermi surface are at 300 K, without spin–orbit coupling. The plasma frequency is Drude's, unscreened. All electrons are taken to have one mean free path λ, which isn't calculated. Correlations that make electrons heavier are left out."], "caution": "Some of these results are doubtful; see the notes after them.", "structure": {"cell": {"a": 4.144, "c": 4.07}, "sites": [["Mg", "1a", 0, 0, 0], ["Rh", "1c", 0.5, 0.5, 0], ["Pd", "2e", 0, 0.5, 0.5], ["B", "1d", 0.5, 0.5, 0.5]], "relaxed_in": "r²SCAN", "starting_structure": "a calculated one from the Alexandria database"}, "values": {"plasma_frequency_eV": 1.38, "rms_fermi_velocity_1e5_m_per_s": 5.1, "resistivity_times_mean_free_path_1e-16_ohm_m2": 146, "lowest_plasma_frequency_eV": 1.35, "highest_plasma_frequency_eV": 1.42, "resistivity_times_mean_free_path_along_best_axis_1e-16_ohm_m2": 121, "resistivity_times_mean_free_path_along_worst_axis_1e-16_ohm_m2": 162}, "ground_state": {"method": "r²SCAN", "program": "dft", "energy_above_hull_meV_per_atom": 68, "magnetic_order": "none"}, "notes_on_the_results": {"notes": ["The plasma frequency is 1.35 eV in the ab plane and 1.42 along c, with a root mean square of 1.38. On their own k-mesh, these sums have 0.039 states per eV and atom at the Fermi level.", "The resistivity times λ is 162 × 10⁻¹⁶ Ω m² in the ab plane and 121 along c, with a harmonic mean of 146.", "In this method it has few carriers, whose number rests on a slight overlap of the bands, so these figures are only rough."]}, "run_times": {"this_property": ["r²SCAN single point with band energies, 6 runs (5 atoms, 600 k-points): from 9 s (bands at 112 k-points) to 13 s (bands at 320 k-points) on 4 vCPUs (AMD EPYC), summing to 66 s.", "r²SCAN single point with band energies, 5 runs (5 atoms, 600 k-points): from 7 s (bands at 648 k-points) to 13 s (bands at 1,496 k-points) on 16 vCPUs (AMD EPYC), summing to 53 s.", "BoltzTraP2, band interpolation and Boltzmann transport, 4 runs (5 atoms, 4 bands): from 6 s (112 irreducible k-points) to 23 s (1,716 irreducible k-points) on 4 vCPUs (Intel Xeon), summing to 43 s.", "BoltzTraP2, band interpolation and Boltzmann transport (5 atoms, 4 bands, 4,488 irreducible k-points): 83 s on 32 vCPUs (Intel Xeon).", "Together these used 66 vCPU-minutes."]}}